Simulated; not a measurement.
{"formula": "Zr4RhAg", "space_group": "P4/mmm", "property": "electric field gradients and quadrupole couplings", "method": {"name": "r²SCAN", "program": "dft", "known_error": "In our tests on 74 crystals, 83 quadrupole couplings of various elements lay typically 10% from the measured ones, and within 25% four times in five, though small ones can be far off."}, "notes": ["The gradients are for atoms at rest. Vzz is the tensor's principal value of largest size. A coupling is the size of eQVzz/h, for the isotope's tabulated quadrupole moment Q (Stone, IAEA, INDC(NDS)-0833, 2021). A site's number counts its element's sites in the structure's order."], "caution": "Some of these results are doubtful; see the notes after them.", "structure": {"cell": {"a": 3.289, "c": 11.283}, "sites": [["Zr", "2g", 0, 0, 0.3287], ["Zr", "2h", 0.5, 0.5, 0.1452], ["Rh", "1a", 0, 0, 0], ["Ag", "1d", 0.5, 0.5, 0.5]], "relaxed_in": "r²SCAN", "starting_structure": "a calculated one from the Open Quantum Materials Database"}, "values": {"sites": {"Zr1": {"Vzz_1e21_V_per_m2": 3.01, "asymmetry": 0.0, "Vzz_axis": "along c", "isotope": "91Zr", "quadrupole_coupling_size_MHz": 12.8, "highest_NQR_line_MHz": 3.85}, "Zr2": {"Vzz_1e21_V_per_m2": 0.17, "asymmetry": 0.0, "Vzz_axis": "along c", "isotope": "91Zr", "quadrupole_coupling_size_MHz": 0.725, "highest_NQR_line_MHz": 0.218}, "Rh": {"Vzz_1e21_V_per_m2": -4.24, "asymmetry": 0.0}, "Ag": {"Vzz_1e21_V_per_m2": -5.67, "asymmetry": 0.0}}}, "ground_state": {"method": "r²SCAN", "program": "dft", "energy_above_hull_meV_per_atom": 0, "magnetic_order": "none"}, "notes_on_the_results": {"notes": ["At Zr2, a coarser mesh of k-points changes the gradient by 10%.", "At Rh and Ag, a coarser mesh of k-points may change the gradient by up to a quarter, or by 0.04 × 10²¹ V/m² where it is small."]}, "run_times": {"this_property": ["r²SCAN single point with electric field gradients (6 atoms, 3,240 k-points): 11 s on 16 vCPUs (AMD EPYC).", "r²SCAN single point with electric field gradients (6 atoms, 1,536 k-points): 24 s on 4 vCPUs (AMD EPYC).", "Together these used 4.5 vCPU-minutes."]}}